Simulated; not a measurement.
{"film": "Ru", "face": "Ru(0001)", "precursor": "Ru(PF3)5", "co_reactants": ["H2O"], "about": "A calculated cycle of thermal atomic layer deposition (ALD), in growth on one face of the film itself, so it says nothing of nucleation on another material. Its values are calculated, and use a measurement only where they say so. The precursor and the process may never have been tried, and volatility wasn't calculated. * marks an adsorbed species, (g) a gas and (s) a solid. Formulas show which atoms are joined, and no multiple bonds.", "caveat": "In rev-vdW-DF2's tests of this slab with Cl, CO and an adatom, a finer k-mesh than the energies' moved an energy of adsorption by up to 0.01 eV (0.5%), a wider cell (where the site was the same) by 0.01 eV (0.6%), and more held layers by 0.07 eV (3.3%), where the percentages are of those energies' mean size.", "series": ["Thermal ALD on Ru(0001) with H2O, in which the metal's precursor changes", "Thermal ALD on Ru(0001) from Ru(PF3)5, in which the co-reactant changes", "Thermal ALD from Ru(PF3)5 and H2O, in which the film or its face changes"], "conditions": "Ru(PF3)5 at 10 Pa for 2 s, then H2O at 100 Pa for 10 s, each followed by 5 s in vacuum.", "method": {"slab": "The slab was cut from the crystal at rev-vdW-DF2's lattice (a = 2.711, c = 4.276 Å), and is 6.4 Å thick, with its lowest 50% of atoms held.", "dft": "Plane-wave PAW DFT in our DFT code. Each adsorbed fragment and each step was calculated alone on a slab about 11 to 14 Å wide. Learned potentials proposed poses and paths, and rev-vdW-DF2 gave the structures and the adsorbates' harmonic vibrations. r²SCAN+rVV10, optB88-vdW and RPBE are single points on those. optB88-vdW is close kin to rev-vdW-DF2, so their agreement shows little. RPBE has no dispersion, and can leave a molecule unbound on those structures, which acts as a false barrier to its landing, so its kinetics means little for bulky precursors.", "network": "The steps were listed by rule: the loss of each ligand, the scissions of small fragments, chosen transfers of H and of ligands, and the ways to volatile products. A step outside that list may be faster. A metal complex or silane that any of our cycles doses is taken only in the pose in which it lands, even where a step makes it on the face. Some have a form that is lower by 0.2 to about 2 eV, so such a step can be far too slow.", "rates": "Harmonic transition-state theory, on the adsorbates' own modes less a saddle's lowest, with those under 50 cm⁻¹ raised to that, and ideal gases with their full entropy. There's no tunnelling, and equivalent paths count once. Diffusion and a molecule's landing in its adsorbed state are assumed to have no barrier. An atom joins or leaves a solid, with no barrier, as a bare adatom. On a flat face a lone one usually lies well above the solid, so the last ligand may leave more easily at a real step or island. A metal atom can also do so with one of the face's O, as at a kink, and in a further run with one halogen. Either can give etching, which may or may not be real. Where DFT's layers of a compound film's own elements, or of Al or Zn, gather into islands, atoms also pass straight between those and the solids, which can speed etching as well as growth, though a step's values are a lone adatom's. Other atoms first have to leave theirs.", "simulation": "Our own mean-field rate equations, with 15 sites a nm² and nothing fitted to measurements, ran from the clean face for up to 100 cycles. Residues can go on building up for thousands, so even a growth that isn't marked as still changing may later fall, or stop. By-products never return, one with a metal, Si or B but no C or H leaves no faster than its vapour pressure in that functional allows (where it isn't also a reactant, and the calculated solids and 100 Pa of O2 can make it up; RPBE's is often many powers of ten above the others', and can give false etching), and the face keeps its structure. In a cycle, residues stay on top and block the face, and a solid that their chemical potentials favour is only noted. The precursor was also run by itself, on the steps that all its cycles on this face share, and once more with its metal's carbides, nitrides, oxides and phosphides free to grow and one atomic layer of the film within reach. Any carbon of its own can also become graphite, with no barrier, in a third such run, and in no other. In those three its own O, and its N except on a nitride, are crowded as its other fragments are. No other solid has a surface of its own, so the model can miss the growth of an oxide that ends a real window. The cycles ended sooner only where they repeated exactly, or were very slow to integrate. Any others are marked as still changing if their deposit varied by over 5% plus 0.005 atoms a nm² in the last 30, unless they swing. A swing's mean can depend on the time steps. Bare foreign adatoms that are under 1e-20 a site name no solid, unless the face also holds islands of them, or bare carbon chains.", "crowding": "A fragment's binding weakens as in DFT's layers of it, or of one with the same two or more atoms other than H, and steeply beyond the densest, which a small cell can make too sharp for a large ligand. Any other, and NH3, is raised by the layer's spreading pressure times its van der Waals footprint, and if it's volatile by at most its binding. Any attraction in DFT's layers is left out, unless single atoms gather into islands. A gas with a calculated vapour pressure counts as volatile above 1e-4 Pa, a sharp switch that can itself start or stop the growth. Only this cycle's own layers lend their curves, so another cycle on this face may crowd the same fragment differently. A molecule that may lie on top of the layer takes almost no room, so one that evaporates slowly can pile up past a layer. A metal complex's saddle is raised as its reactants are, and any other by the mean of its two sides. There are no hydrogen bonds between unlike species, so NH3 and H2O are hindered too much. In 5678 of our rev-vdW-DF2 calculations of a fragment or a saddle in a layer of another, made after this rule was chosen, the mean rise was 0.52 eV, and 0.80 eV by this rule, whose mean error was 0.50 eV (77% of the rises' mean size). 40% of those layers were of O, CO, Cl or F, and 75% on pure metals. A full layer can jam, since a step's products need their whole size in it, which can give a false lack of growth. Growth can be very sensitive to those sizes: making one residue 7% smaller cut one cycle's a hundredfold, and giving fragments that differ only in H their own sizes, in place of one, moved some onsets by over 200 K, in several functionals alike. The model also assumes that H crowds only H, that bare metal atoms crowd only each other, that a co-reactant's own O, N, halogen, Si, B, Al or Zn species crowd only each other (but for O beside a halide or oxide precursor), and that all the rest crowd each other. In DFT's layers those groups do crowd each other. The assumption stands in for a real layer's defects and for reactions on top of it, so the groups' amounts can add up to more than a real face holds. One further run has a single group."}, "checks_against_measurements": ["This model missed our pass mark against published processes (70% of each outcome right, and temperatures within 50 K, better than guessing their median and 75% in order). So did an earlier version, whose cases guided its changes. It ran at its own doses, on flat faces, and is fitted to no case, but wasn't built blind to any. Growth counted, self-limited or not, at any temperature that the paper tried, unless one foreign solid stayed favoured. The figures are rev-vdW-DF2's. Its new cases are too few for a pass. Of 6 processes that grew the metal, it grew it in 3, but all of those are just old cases with one more dose. In 6 that grew an oxide or a nitride, it grew no metal, but nothing else either. For 7 precursors, its temperatures of decomposition were a mean 219 K from the published ones (42% of the absolute temperature; +162 K with its sign), or 120 K (23%; +40 K) if their carbon can become graphite, against 85 K for guessing their median. Many of the published ones are only upper bounds, and one is disputed. On the old cases, which are no test of the changes, it grew the metal in 19 of the 24 that did (RPBE in 4, and rev-vdW-DF2 in 2 if every adsorbate crowds every other), and wrongly in 3 of the 11 that didn't. It was off by 78 K (16%; +58 K) in 18 lowest reported temperatures of growth, against 47 K for guessing, and by 267 K (50%; +255 K) in 8 of decomposition, or 126 K (24%; +37 K) with graphite, against 86 K. Temperatures outside 50 to 650 °C count as those ends, and without graphite 9 of the 15 precursors didn't decompose below 650 °C. Most of the processes that grew the metal burn the ligands of Ru, Rh or Ir, and none confirms the model's growth from a chloride, or of a silicide or an aluminide.", "Against the tabulated enthalpies of 26 whole reactions of 12 precursors (halides, carbonyls and RuO₄), for each molecule of precursor, the mean absolute error was 1.57 eV (47% of the mean size) in rev-vdW-DF2, 1.59 (47%) in r²SCAN+rVV10, 1.94 (57%) in optB88-vdW and 1.76 (52%) in RPBE. Every one was too far uphill in every method, so the methods' spread doesn't show this error. VASP repeated three of them in all but RPBE, and was a further 0.05 to 0.36 eV uphill (2% to 13% of the error). In rev-vdW-DF2, 93 differences between them of over 0.3 eV (5.1 on average) were 15% off, and 95% had the right sign. So rev-vdW-DF2 missed our pass mark (0.5 eV and 15%). For 3 that burn two precursors' ligands, the mean absolute error was 5.53 eV (8.9% of the mean size) in rev-vdW-DF2, 4.46 (7.1%) in r²SCAN+rVV10, 5.67 (9.1%) in optB88-vdW and 4.88 (7.8%) in RPBE. So rev-vdW-DF2 missed our pass mark (the same).", "Against 15 barriers of small molecules on Ru, Rh, Ir and NiAl, derived from measurements (three are those of functionals that match molecular beams, one of them RPBE), the mean absolute error was 0.41 eV (46% of the mean size) in rev-vdW-DF2, 0.50 (55%) in r²SCAN+rVV10, 0.35 (39%) in optB88-vdW and 0.16 (18%) in RPBE. On average rev-vdW-DF2 put the 7 from the gas 0.56 eV (77%) too low, the 5 splittings on the surface 0.29 eV (31%) too low and the 3 recombinations 0.28 eV (22%) too high. In rev-vdW-DF2, 29 differences between them of over 0.2 eV (0.87 on average) were 58% off, and 86% had the right sign. So rev-vdW-DF2 missed our pass mark (0.2 eV and 25%, with differences under 50% off and 85% right in sign). RPBE met it. Trends between faces are barely tested. No measured case had a halogen, a precursor or a large ligand, or was on Mo or a silicide.", "Against 9 binding energies of H, O and small molecules on Ru, Rh and Ir, derived from measurements, the mean absolute error was 0.33 eV (29% of the mean size) in rev-vdW-DF2, 0.49 (43%) in r²SCAN+rVV10, 0.33 (29%) in optB88-vdW and 0.29 (25%) in RPBE. In rev-vdW-DF2, all of them were too strong. RPBE's error is mostly that of NH₃ and two alkanes, which it binds too weakly or not at all. In rev-vdW-DF2, 7 differences between them of over 0.2 eV (0.61 on average) were 25% off, and 100% had the right sign. So rev-vdW-DF2 missed our pass mark (0.2 eV and 25%, with differences under 50% off and 85% right in sign). Trends between faces are barely tested. No measured case had a halogen, a precursor or a large ligand, or was on Mo or a compound."], "this_network": {"fragments": 22, "steps": {"with a saddle": 18, "with no saddle on their lowest proposed path": 1, "dropped, since a fragment of theirs falls apart by itself": 1}, "layers": 6}, "how_steps_are_given": "Each functional's list is the reaction energy and the barrier (electronic, in eV), and log10 of the rate constant per second at 200, 300 and 400 °C. All are for the bare face, and count from reactants that lie apart, so crowding changes them. A rate is the constant times each reactant's coverage, and a landing's is for one site at its dose's pressure. The bonds and the prefactor are rev-vdW-DF2's, and the prefactor goes with the electronic barrier at 300 °C. The lists of fastest steps rank only scissions, chosen transfers and desorption, and not additions or most other reverse steps, which may be faster.", "cycle": {"simulation": "rev-vdW-DF2's at 400 °C", "outcome": "no growth of Ru, with solid RuO2 favoured", "route": "A closed route for one unit of film, which doesn't run at any useful rate. It's pieced together from the commonest steps in any of that simulation's cycles, with a preference for taking up a co-reactant and for ordinary by-products.", "net": {"reaction": "Ru(PF3)5(g) + 15 H2O(g) → Ru(s) + 15/2 O2(g) + 5 PH3(g) + 15 HF(g)", "electronic energy, and free energy at 200, 300 and 400 °C with each gas at 1 bar, in eV": {"rev-vdW-DF2": [45.68, 35.67, 33.97, 32.28], "r²SCAN+rVV10": [47.76, 37.75, 36.06, 34.36], "optB88-vdW": [45.79, 35.77, 34.08, 32.38], "RPBE": [42.08, 32.06, 30.37, 28.67]}, "agreement": "The functionals agree on the sign at 300 °C, where they differ by up to 5.69 eV, or 17% of its mean size.", "by_other_methods": {"about": "Enthalpy at 298 K, partly from measurement. The gases and the solid's free atoms are in each method, in Gaussians, with rev-vdW-DF2's vibrations. The atoms condense by their elements' measured enthalpies of sublimation (CRC Handbook, 2000), and a compound forms from its elements in rev-vdW-DF2. It has no spin–orbit coupling, whose lowering of a heavy atom would put deposition further downhill. No rate or simulation uses it. Against the tabulated enthalpies of 12 reductions of gaseous halides and oxides by H₂, the mean absolute error was 0.46 eV (20% of the mean size) in ωB97M-V, 0.55 (23%) in ωB97M(2) and 0.35 (15%) in CCSD(T). So ωB97M-V missed our pass mark (0.5 eV and 15%). On the 26 reactions by which the slabs' methods were checked, the mean absolute error was 0.72 eV (21% of the mean size) in ωB97M-V, 0.85 (25%) in ωB97M(2) and 0.32 (9.4%) in CCSD(T). On the 3 that burn ligands, the mean absolute error was 1.68 eV (2.7% of the mean size) in ωB97M-V, 1.68 (2.7%) in ωB97M(2) and 0.32 (2.1%) in CCSD(T) (on the 1 that gave a value). No scored case had Rh or Ir.", "enthalpy_at_25_°C_eV": {"CCSD(T)": 46.88, "ωB97M-V": 46.75, "ωB97M(2)": 46.81}}}, "doses": [{"dose": "Ru(PF3)5", "sum": "Ru(PF3)5(g) → Ru(s) + 15 F* + 5 P*", "steps": [{"step": "Ru(PF3)5(g) → Ru(PF3)5*", "rev-vdW-DF2": [-0.51, 0.0, 3.5, 2.9, 2.4], "r²SCAN+rVV10": [-0.79, 0.0, 3.5, 3.5, 3.5], "optB88-vdW": [-0.74, 0.0, 3.5, 3.5, 3.5], "RPBE": [0.42, 0.42, -6.3, -5.2, -4.5]}, {"step": "Ru(PF3)5* → Ru(PF3)4* + PF3*", "rev-vdW-DF2": [-2.85, 0.44, 6.7, 7.5, 8.1], "r²SCAN+rVV10": [-3.44, 0.15, 9.8, 10.0, 10.2], "optB88-vdW": [-2.67, 0.4, 7.1, 7.8, 8.3], "RPBE": [-1.14, 1.64, -6.1, -3.1, -1.0], "bonds_at_the_saddle": "Ru–P 2.33 Å", "log10_prefactor": 11.4}, {"step": "Ru(PF3)4* → Ru(PF3)3* + PF3*", "rev-vdW-DF2": [-1.27, 0.03, 11.9, 11.9, 11.9], "r²SCAN+rVV10": [-1.18, 0.01, 12.0, 12.1, 12.1], "optB88-vdW": [-1.29, 0.05, 11.7, 11.7, 11.8], "RPBE": [-1.86, 0.07, 11.4, 11.5, 11.6], "bonds_at_the_saddle": "Ru–P 2.37 Å", "log10_prefactor": 12.2}, {"step": "Ru(PF3)3* → Ru(PF3)2* + PF3*", "rev-vdW-DF2": [-0.15, 0.42, 8.2, 8.9, 9.5], "r²SCAN+rVV10": [-0.29, 0.38, 8.6, 9.3, 9.8], "optB88-vdW": [-0.1, 0.4, 8.3, 9.0, 9.6], "RPBE": [0.03, 0.57, 6.5, 7.5, 8.3], "bonds_at_the_saddle": "Ru–P 3.30 Å", "log10_prefactor": 12.6}, {"step": "Ru(PF3)2* → Ru(PF3)* + PF3*", "rev-vdW-DF2": [-0.6, 8.4, 9.1, 9.6], "r²SCAN+rVV10": [-0.61, 0.47, 7.4, 8.3, 8.9], "optB88-vdW": [-0.58, 0.35, 8.8, 9.4, 9.9], "RPBE": [-0.52, 0.31, 9.1, 9.7, 10.1], "bonds_at_the_saddle": "Ru–P 3.33 Å", "log10_prefactor": 12.5}, {"step": "Ru(PF3)* → Ru* + PF3*", "rev-vdW-DF2": [-0.04, 0.44, 8.1, 8.9, 9.5], "r²SCAN+rVV10": [0.0, 0.52, 7.3, 8.3, 8.9], "optB88-vdW": [-0.04, 0.46, 7.9, 8.8, 9.4], "RPBE": [-0.13, 0.47, 7.9, 8.7, 9.3], "bonds_at_the_saddle": "Ru–F 3.34 Å", "log10_prefactor": 12.8}, {"step": "PF3* → PF2* + F*", "times": "5", "rev-vdW-DF2": [-0.05, 0.91, 3.2, 4.9, 6.1], "r²SCAN+rVV10": [-0.09, 0.92, 3.1, 4.8, 5.9], "optB88-vdW": [-0.01, 0.94, 2.9, 4.6, 5.8], "RPBE": [0.13, 1.07, 1.5, 3.5, 4.9], "bonds_at_the_saddle": "F–P 2.11 Å", "log10_prefactor": 12.9}, {"step": "PF2* → PF* + F*", "times": "5", "rev-vdW-DF2": [-0.2, 0.62, 6.5, 7.6, 8.4], "r²SCAN+rVV10": [-0.28, 0.7, 5.6, 6.9, 7.8], "optB88-vdW": [-0.19, 0.62, 6.5, 7.7, 8.5], "RPBE": [-0.06, 0.73, 5.4, 6.7, 7.6], "bonds_at_the_saddle": "P–F 2.14 Å", "log10_prefactor": 13.1}, {"step": "PF* → F* + P*", "times": "5", "rev-vdW-DF2": [0.04, 0.87, 4.0, 5.6, 6.7], "r²SCAN+rVV10": [-0.04, 0.96, 3.0, 4.8, 6.0], "optB88-vdW": [-0.01, 0.82, 4.6, 6.1, 7.1], "RPBE": [0.21, 0.98, 2.9, 4.7, 5.9], "bonds_at_the_saddle": "F–P 2.16 Å", "log10_prefactor": 13.3}, {"step": "Ru* → Ru(s)", "reaction_energy_eV": {"rev-vdW-DF2": -1.34, "r²SCAN+rVV10": -1.37, "optB88-vdW": -1.26, "RPBE": -1.24}}]}, {"dose": "H2O", "sum": "15 H2O(g) + 15 F* + 5 P* → 15/2 O2(g) + 5 PH3(g) + 15 HF(g)", "steps": [{"step": "H2O(g) → H2O*", "times": "15", "rev-vdW-DF2": [-0.61, 0.0, 5.3, 5.2, 5.2], "r²SCAN+rVV10": [-0.74, 0.0, 5.3, 5.2, 5.2], "optB88-vdW": [-0.61, 0.0, 5.3, 5.2, 5.2], "RPBE": [-0.17, 0.0, 4.6, 4.5, 4.5]}, {"step": "O2* → O2(g)", "times": "15/2", "rev-vdW-DF2": [1.0, 1.0, 5.8, 7.5, 8.7], "r²SCAN+rVV10": [0.82, 0.82, 7.7, 9.1, 10.1], "optB88-vdW": [1.02, 1.02, 5.5, 7.3, 8.5], "RPBE": [0.36, 0.36, 12.6, 13.1, 13.1], "log10_prefactor": 16.3}, {"step": "PH3* → PH3(g)", "times": "5", "rev-vdW-DF2": [1.64, 1.64, -1.2, 1.6, 3.6], "r²SCAN+rVV10": [1.85, 1.85, -3.4, -0.2, 2.0], "optB88-vdW": [1.61, 1.61, -0.8, 1.9, 3.8], "RPBE": [1.07, 1.07, 4.9, 6.6, 7.9], "log10_prefactor": 16.0}, {"step": "OH* + F* → HF* + O*", "times": "15", "rev-vdW-DF2": [0.06, 0.2, 11.2, 11.4, 11.5], "r²SCAN+rVV10": [0.14, 0.28, 10.3, 10.7, 10.9], "optB88-vdW": [0.09, 0.21, 11.0, 11.2, 11.4], "RPBE": [-0.1, 0.15, 11.8, 11.8, 11.9], "bonds_at_the_saddle": "F–H 1.18 Å, H–O 1.22 Å", "log10_prefactor": 13.1}, {"step": "HF* → HF(g)", "times": "15", "rev-vdW-DF2": [0.22, 0.22, 11.9, 12.2, 12.3], "r²SCAN+rVV10": [0.33, 0.33, 10.7, 11.2, 11.5], "optB88-vdW": [0.23, 0.23, 11.7, 12.0, 12.2], "RPBE": [-0.04, 0.0, 13.0, 13.1, 13.1], "log10_prefactor": 14.1}, {"step": "H2O* + O* → 2 OH*", "times": "15", "rev-vdW-DF2": [0.2, 0.53, 7.3, 8.0, 8.6], "r²SCAN+rVV10": [0.18, 0.61, 6.5, 7.4, 8.0], "optB88-vdW": [0.21, 0.54, 7.2, 8.0, 8.6], "RPBE": [0.57, 6.9, 7.7, 8.3], "bonds_at_the_saddle": "O–H 1.30 Å, H–O 1.16 Å", "log10_prefactor": 12.7}, {"step": "OH* → H* + O*", "times": "15", "rev-vdW-DF2": [-0.73, 0.91, 4.6, 6.1, 7.1], "r²SCAN+rVV10": [-0.81, 0.96, 4.0, 5.6, 6.7], "optB88-vdW": [-0.7, 0.94, 4.3, 5.8, 6.8], "RPBE": [-0.67, 0.95, 4.2, 5.7, 6.8], "bonds_at_the_saddle": "O–H 1.33 Å", "log10_prefactor": 14.1}, {"step": "H* + P* → PH*", "times": "5", "rev-vdW-DF2": [0.6, 0.72, 5.9, 7.3, 8.2], "r²SCAN+rVV10": [0.63, 0.82, 4.9, 6.4, 7.5], "optB88-vdW": [0.57, 0.71, 6.1, 7.4, 8.3], "RPBE": [0.51, 0.65, 6.7, 7.9, 8.8], "bonds_at_the_saddle": "P–H 1.91 Å", "log10_prefactor": 13.6}, {"step": "PH* + H* → PH2*", "times": "5", "rev-vdW-DF2": [0.68, 0.91, 2.8, 4.6, 5.8], "r²SCAN+rVV10": [0.76, 0.99, 2.0, 3.9, 5.2], "optB88-vdW": [0.69, 0.83, 3.6, 5.2, 6.4], "RPBE": [0.66, 0.81, 3.8, 5.4, 6.5], "bonds_at_the_saddle": "P–H 1.45 Å", "log10_prefactor": 12.6}, {"step": "PH2* + H* → PH3*", "times": "5", "rev-vdW-DF2": [1.2, 1.25, -2.1, 0.5, 2.4], "r²SCAN+rVV10": [1.35, 1.39, -3.6, -0.7, 1.4], "optB88-vdW": [0.98, 1.06, -0.1, 2.2, 3.8], "RPBE": [0.95, 1.06, 0.0, 2.3, 3.9], "bonds_at_the_saddle": "P–H 1.44 Å", "log10_prefactor": 11.5}, {"step": "2 O* → O2*, with no saddle by assumption", "times": "15/2", "note": "Many starts of O2* fell apart as they relaxed on the learned potential PET-MAD, so the simulation lets it split and rejoin with no saddle, beside any path that has one. DFT didn't test that.", "reaction_energy_eV": {"rev-vdW-DF2": 5.12, "r²SCAN+rVV10": 5.59, "optB88-vdW": 5.11, "RPBE": 4.73}}]}]}, "competing_reactions": {"fastest_steps_of_each_reactant_and_ligand": {"Ru(PF3)5*": [{"step": "Ru(PF3)5* → Ru(PF3)5(g)", "rev-vdW-DF2": [0.51, 0.51, 13.0, 13.1, 13.1], "r²SCAN+rVV10": [0.79, 0.79, 10.0, 11.2, 12.1], "optB88-vdW": [0.74, 0.74, 10.5, 11.6, 12.4], "RPBE": [-0.42, 0.0, 13.0, 13.1, 13.1], "log10_prefactor": 17.5}, {"step": "Ru(PF3)5* → Ru(PF3)4* + PF3*", "values": "as above"}], "H2O*": [{"step": "H2O* + F* → HF* + OH*", "rev-vdW-DF2": [0.26, 0.28, 10.1, 10.5, 10.9], "r²SCAN+rVV10": [0.32, 0.32, 9.7, 10.2, 10.6], "optB88-vdW": [0.29, 0.3, 9.8, 10.3, 10.7], "RPBE": [0.29, 0.32, 9.7, 10.2, 10.6], "bonds_at_the_saddle": "O–H 2.27 Å, H–F 0.95 Å", "log10_prefactor": 13.0}, {"step": "H2O* → H2O(g)", "rev-vdW-DF2": [0.61, 0.61, 9.0, 9.9, 10.6], "r²SCAN+rVV10": [0.74, 0.74, 7.6, 8.8, 9.6], "optB88-vdW": [0.61, 0.61, 9.0, 10.0, 10.6], "RPBE": [0.17, 0.17, 13.0, 13.1, 13.1], "log10_prefactor": 15.3}, {"step": "H2O* + O* → 2 OH*", "values": "as above"}], "PF3*": [{"step": "PF3* → PF2* + F*", "values": "as above"}, {"step": "PF3* → PF3(g)", "rev-vdW-DF2": [1.81, 1.81, -1.8, 1.3, 3.5], "r²SCAN+rVV10": [2.24, 2.24, -6.4, -2.5, 0.3], "optB88-vdW": [1.8, 1.8, -1.7, 1.5, 3.6], "RPBE": [1.21, 1.21, 4.6, 6.6, 8.0], "log10_prefactor": 17.2}]}, "the_precursor_alone": {"about": "One dose and purge of the precursor on the clean face at 400 °C, in rev-vdW-DF2's simulation.", "gases_given_off_less_taken_up_per_nm2": {"Ru(PF3)5(g)": -0.051}, "left_on_each_nm2": {"F*": 0.75, "P*": 0.24}, "one_of_its_routes": "Ru(PF3)5(g) → Ru(s) + 15 F* + 5 P*", "steps": [{"step": "Ru(PF3)5(g) → Ru(PF3)5*", "values": "as above"}, {"step": "Ru(PF3)5* → Ru(PF3)4* + PF3*", "values": "as above"}, {"step": "Ru(PF3)4* → Ru(PF3)3* + PF3*", "values": "as above"}, {"step": "Ru(PF3)3* → Ru(PF3)2* + PF3*", "values": "as above"}, {"step": "Ru(PF3)2* → Ru(PF3)* + PF3*", "values": "as above"}, {"step": "Ru(PF3)* → Ru* + PF3*", "values": "as above"}, {"step": "PF3* → PF2* + F*", "times": "5", "values": "as above"}, {"step": "PF2* → PF* + F*", "times": "5", "values": "as above"}, {"step": "PF* → F* + P*", "times": "5", "values": "as above"}, {"step": "Ru* → Ru(s)", "values": "as above"}]}, "by_thermodynamics": {"about": "Each reactant's most favourable overall reaction by itself or with the film, whatever its rate, among the calculated solids and this network's gases, by rev-vdW-DF2's free energy at 300 °C.", "Ru(PF3)5": {"reaction": "Ru(PF3)5(g) → Ru(s) + 5 PF3(g)", "electronic energy, and free energy at 200, 300 and 400 °C with each gas at 1 bar, in eV": {"rev-vdW-DF2": [2.3, -1.19, -1.85, -2.49], "r²SCAN+rVV10": [3.52, 0.03, -0.62, -1.26], "optB88-vdW": [2.31, -1.18, -1.83, -2.47], "RPBE": [1.59, -1.9, -2.55, -3.19]}, "agreement": "The functionals agree on the sign at 300 °C, where they differ by up to 1.93 eV, or 113% of its mean size."}, "H2O": "none"}, "decomposition_in_the_gas": {"method": "Single points in Gaussian bases in our DFT code, on PBE0-D3(BJ) structures, for the single steps that a search with the learned potential OrbMol-v2 found likeliest. Saddles have transition-state theory's rates, and bonds that break without one a ceiling, from rejoining at every collision. The rates are for 10 Pa of the vapour in 100 Pa of N2, and are forward ones alone, so less is lost where the products rejoin. Surfaces, chains and routes of several steps aren't counted, and can be far faster. Against 5 measured rates of silanes' and aluminium alkyls' eliminations at high pressure, the rates were off by a mean factor of 18.1 in ωB97M-V, 19.8 in PBE0-D3(BJ) and 86.0 in r²SCAN-D4. As free-energy barriers, in ωB97M-V, 8 differences between them of over 0.2 eV (0.68 on average) were 29% off, and 100% had the right sign. So ωB97M-V missed our pass mark (tenfold, with differences under 50% off and 85% right in sign). No transition metal's rate was checked, nor the slowing at low pressure. These rates aren't in the simulation.", "Ru(PF3)5": {"fastest_at_400_°C": "Ru(PF3)5 → Ru(PF3)4 + PF3", "log10 of a ceiling on the calculated channels' forward rate per second at 200, 300 and 400 °C": {"ωB97M-V": [0.1, 3.6, 5.9], "PBE0-D3(BJ)": [-0.6, 3.0, 5.4], "r²SCAN-D4": [-0.4, 3.1, 5.6], "ωB97M(2)": [-1.1, 2.5, 5.1], "CCSD(T)": [0.0, 3.5, 5.9]}}, "H2O": {"fastest_at_400_°C": "H2O → OH + H", "log10 of a ceiling on the calculated channels' forward rate per second at 200, 300 and 400 °C": {"ωB97M-V": [-45.4, -36.0, -29.4], "PBE0-D3(BJ)": [-44.1, -35.0, -28.5], "r²SCAN-D4": [-44.1, -34.9, -28.5], "ωB97M(2)": [-45.7, -36.3, -29.6], "CCSD(T)": [-45.7, -36.3, -29.6]}}}}, "simulated_growth": {"about": "Simulated every 25 °C. Growth is the metal's atoms a nm² in the last cycle, and counts from 0.15. It's unlimited, as in chemical vapour deposition, if it's over 30 or if a dose of the precursor by itself still deposits over a quarter as much after 200 to 1,900 s of it, on the shared steps, which lack any traps or routes that this cycle's add. That deposit may then still be changing, by tenfold or more. What one reactant deposits otherwise is named at about that share, and etching is a net loss of the metal. Such rates assume an endless supply of gas. Self-limited growth needn't be saturated, since the cycle may clear the residues that stop a reactant by itself. A window is where growth is self-limited, the metal's share of the deposit is within 9 at.% of the film's, the precursor doesn't go on depositing with its residues, and no foreign solid is named. One is named only if it's favoured at the end of every dose (in unlimited growth, of the precursor's), among the elements and the incomplete set of compounds, nearly all binary, that were calculated. The face also has to hold over one atom a nm² of each of its foreign elements, even if only in whole ligands, so a solid may be favoured within a window too. Of several, the one that gains most for each of its atoms is named, though another may be more stable. All four functionals put every checked deposition from a halide, a carbonyl or RuO4 too far uphill, by about half of its enthalpy's mean size, so a lack of growth, or etching, may be false even where they agree.", "rev-vdW-DF2": {"outcomes": {"50 to 150 °C": "no growth of Ru", "175 to 600 °C": "no growth of Ru, with solid RuO2 favoured", "625 to 650 °C": "no growth of Ru"}, "°C": [100, 150, 200, 250, 300, 350, 400], "Ru in a cycle": [0, 0, 0, 0, 0, 0, 0], "Ru from the precursor alone": [0, 0, 0, 0, 0, 0, 0.0098], "at_400_°C_where_the_cycles_give_no_growth": {"left_on_each_nm2": {"O*": 15, "P*": 1.9}, "most_limiting_step": "The face is still slowly filling with P, of which the doses remove less than they bring."}}, "r²SCAN+rVV10": {"outcomes": {"50 to 150 °C": "no growth of Ru", "175 to 650 °C": "no growth of Ru, with solid RuO2 favoured"}, "°C": [100, 150, 200, 250, 300, 350, 400], "Ru in a cycle": [0, 0, 0, 0, 0.0054, 0.009, 0], "Ru from the precursor alone": [0, 0, 0, 0, 0.005, 0.017, 0.05], "at_400_°C_where_the_cycles_give_no_growth": {"left_on_each_nm2": {"O*": 16, "P*": 6.7, "PF*": 0.059}, "most_limiting_step": "The face is still slowly filling with P, of which the doses remove less than they bring."}}, "optB88-vdW": {"outcomes": {"50 to 150 °C": "no growth of Ru", "175 to 650 °C": "no growth of Ru, with solid RuO2 favoured"}, "°C": [100, 150, 200, 250, 300, 350, 400], "Ru in a cycle": [0, 0, 0, 0, 0, 0, 0], "Ru from the precursor alone": [0, 0, 0, 0.0085, 0.038, 0.11, 0.23], "still_changing_in_the_last_cycle": "525 to 650 °C", "at_400_°C_where_the_cycles_give_no_growth": {"left_on_each_nm2": {"O*": 15, "P*": 4.0}, "most_limiting_step": "The face is still slowly filling with P, of which the doses remove less than they bring."}}, "RPBE": {"outcomes": {"50 to 650 °C": "no growth of Ru"}, "°C": [100, 150, 200, 250, 300, 350, 400], "Ru in a cycle": [0, 0, 0, 0, 0, 0, 0], "Ru from the precursor alone": [0, 0, 0, 0, 0, 0, 0], "at_400_°C_where_the_cycles_give_no_growth": {"left_on_each_nm2": {"O*": 12}}}, "rev-vdW-DF2, if every adsorbate crowds every other": {"50 to 325 °C": "no growth of Ru", "350 to 575 °C": "no growth of Ru, with solid RuO2 favoured", "600 to 650 °C": "no growth of Ru"}}, "one_simulated_cycle": {"about": "Cycle 100 of rev-vdW-DF2's simulation at 400 °C, on each nm². Only the largest amounts are given.", "doses": [{"dose": "Ru(PF3)5", "gases_given_off_less_taken_up": {"O2(g)": 0.0076}, "left_after_its_purge": {"O*": 15, "P*": 1.9}}, {"dose": "H2O", "gases_given_off_less_taken_up": {"H2O(g)": -0.048, "H2(g)": 0.042, "O2(g)": 0.017, "HF(g)": 0.013}, "left_after_its_purge": {"O*": 15, "P*": 1.9}}]}, "simulated_window_up_to_400_°C": {"rev-vdW-DF2": "none", "r²SCAN+rVV10": "none", "optB88-vdW": "none", "RPBE": "none", "agreement": "No functional has one.", "rev-vdW-DF2, if every adsorbate crowds every other": "none"}}